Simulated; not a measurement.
{"formula": "C", "space_group": "Fd-3m", "property": "a dopant's or impurity's charge states, levels and formation energy", "of": {"defect": "Se on C's site"}, "series": ["Guests on C's site in C (Fd-3m)", "Se on C's site in different crystals"], "results": {"r²SCAN": {"method": {"name": "r²SCAN supercell at one k-point, searched from several starting structures in PBEsol, corrected for its size, and set against HSE06's band edges, with the energies of the states that are stable or nearly so from a larger supercell of 280 atoms", "program": "VASP 6.6.1 for the supercells and the alignment of the band edges, and our DFT code for the host's permittivities, gap in HSE06 and competing phases, with our own scripts for the search, the relaxations and the size correction", "known_error": "As it's run here, against 16 measured levels of s and p elements on a site (12 in Si or Ge), this method was 0.09 eV off on average, or 7% of the gap (34% at worst), where guessing mid-gap is 31% off. That passed our mark. It gave no value for 2 more. The tests of the method as it's run here weren't blind: the calculation, and our rules for which values count, were refined after results on those cases had been seen, though nothing was fitted to them. Formation energies were checked only for 8 interstitial 3d metals in Si, and were 0.43 eV (16%) from measured ones on average, and mostly too low.", "formation_energies": "They are VASP's, all lowered by 0.10 eV, which is our DFT code's difference from it on single points at a charge of +2, each with its own elements. That is because VASP's PAW files here are lighter."}, "values": {"host_band_gap_in_HSE06_eV": 5.3, "stable_charges": [2, 1, 0, -1], "transition_levels": [{"charges": "+2/+1", "above_valence_band_eV": 2.85, "below_conduction_band_eV": 2.44}, {"charges": "+1/0", "above_valence_band_eV": 3.92, "below_conduction_band_eV": 1.38}, {"charges": "0/-1", "above_valence_band_eV": 4.99, "below_conduction_band_eV": 0.31}], "formation_energy_with_fermi_level_at_valence_band_top_eV": {"+2": 8.04, "+1": 10.89, "0": 14.81, "-1": 19.8, "-2": 25.89}, "formation_energy_with_fermi_level_in_mid_gap_eV": 13.34, "growth_for_these_energies": {"favours_the_defect": "most", "chemical_potentials_from_elements_at_0_K_eV": {"Se": 0.0, "C": 0.12}, "in_equilibrium_with": ["elemental Se"]}, "unpaired_electrons": {"+2": 0, "+1": 1, "0": 0, "-1": 1}, "capture_of_a_carrier": {"charge_before": 1, "captures": "hole", "zero_phonon_line_eV": 2.85, "relaxation_energy_eV": 0.65, "mean_phonon_energy_meV": 93, "huang_rhys_factor": 6.9, "classical_barrier_to_nonradiative_capture_eV": 1.89, "emission_peak_if_radiative_eV": 2.21, "emission_width_at_300_K_eV": 0.59}}, "bader_charges": {"method": "Bader's partition of r²SCAN's density in our DFT code, on VASP's structures and spins, in units of e. They are usually much smaller than formal charges.", "by_the_cell's_charge": {"+2": {"guest": 1.13, "atom_that_it_replaces": 0.0, "nearest_neighbours": [{"element": "C", "count": 4, "mean_charge": -0.27, "in_the_perfect_crystal": 0.0}]}, "+1": {"guest": 1.06, "atom_that_it_replaces": 0.0, "nearest_neighbours": [{"element": "C", "count": 4, "mean_charge": -0.27, "in_the_perfect_crystal": 0.0}]}, "0": {"guest": 1.03, "atom_that_it_replaces": 0.0, "nearest_neighbours": [{"element": "C", "count": 4, "mean_charge": -0.28, "in_the_perfect_crystal": 0.0}]}, "−1": {"guest": 0.87, "atom_that_it_replaces": 0.0, "nearest_neighbours": [{"element": "C", "count": 4, "mean_charge": -0.27, "in_the_perfect_crystal": 0.0}]}}}, "second_code": {"method": "Our DFT code repeated the stable states in r²SCAN as single points on VASP's structures and spins, with its own PAW files and its own energies of the elements. It then searched each for a lower electronic state, with the spin free and the atoms held. The structures, the band edges, any change in a larger supercell and any hydrogen-like estimate are taken from the first calculation, so those aren't checked.", "levels_above_valence_band": {"(+2/+1)": {"VASP_eV": 2.85, "dft_eV": 2.89, "difference_as_percent_of_the_gap": 0.6}, "(+1/0)": {"VASP_eV": 3.92, "dft_eV": 3.93, "difference_as_percent_of_the_gap": 0.2}, "(0/−1)": {"VASP_eV": 4.99, "dft_eV": 5.01, "difference_as_percent_of_the_gap": 0.4}}, "formation_energy_from_the_elements_in_mid_gap": {"VASP_eV": 13.32, "dft_eV": 13.22, "difference_as_percent": -0.7}, "search_by_charge": {"+2": "It found no state more than 0.05 eV lower.", "+1": "It found no state more than 0.05 eV lower.", "0": "It found no state more than 0.05 eV lower.", "−1": "It found no state more than 0.05 eV lower."}}, "g0w0": {"method": "Our DFT code ran G₀W₀ from r²SCAN, without spin–orbit coupling, on the host's own cell, with a k-mesh of 6×6×6, and on the defect's closed shells, with the supercell's 128 sites and one k-point. A closed shell's quasiparticle gives the level with the atoms held, and our own code corrects that for the cell's size, taking its charge as a point. VASP's energy of the relaxation that follows is added where an electron leaves, and subtracted where one arrives. A level that takes several electrons at once is the mean of its steps. These levels weren't converged in the cell's size or checked against measurements, and a d or f level can depend strongly on the functional from which G₀W₀ starts.", "host's_gap_eV": 5.78, "levels": {"(+2/+1)": {"r²SCAN's_level_as_percent_of_HSE06's_gap": 54, "G₀W₀'s_level_above_its_valence_band_eV": 3.16, "as_percent_of_its_gap": 55, "steps": [{"from_charge": 2, "to_charge": 1, "G₀W₀'s_level_with_the_atoms_held_eV": 3.68, "r²SCAN's_relaxation_energy_eV": 0.54, "doubt": "Relaxed from its copy nearest the initial structure, the final state lies 0.13 eV higher in this supercell, so the relaxation energy is unsure by at least that difference.", "change_in_a_larger_supercell_eV": 0.01}]}, "(+1/0)": {"r²SCAN's_level_as_percent_of_HSE06's_gap": 74, "G₀W₀'s_level_above_its_valence_band_eV": 4.21, "as_percent_of_its_gap": 73, "steps": [{"from_charge": 0, "to_charge": 1, "G₀W₀'s_level_with_the_atoms_held_eV": 3.85, "r²SCAN's_relaxation_energy_eV": 0.3, "change_in_a_larger_supercell_eV": 0.07}]}, "(0/−1)": {"r²SCAN's_level_as_percent_of_HSE06's_gap": 94, "G₀W₀'s_level_above_its_valence_band_eV": 5.39, "as_percent_of_its_gap": 93, "steps": [{"from_charge": 0, "to_charge": -1, "G₀W₀'s_level_with_the_atoms_held_eV": 5.76, "r²SCAN's_relaxation_energy_eV": 0.18, "change_in_a_larger_supercell_eV": -0.18}]}}}}, "HSE06": {"method": {"name": "HSE06 supercell at one k-point, with the atoms relaxed from where r²SCAN left them after a search in PBEsol, and corrected for its size, with r²SCAN's changes of energy in a larger supercell of 280 atoms", "program": "Our DFT code, after the semilocal runs in VASP 6.6.1, with our own scripts for the search, the relaxations and the size correction", "known_error": "As it's run here, against 18 measured levels of s and p elements on a site (13 in Si or Ge), this method was 0.08 eV off on average, or 9% of the gap (36% at worst), and mostly too high, where guessing mid-gap is 32% off. That passed our mark. The tests of the method as it's run here weren't blind: the calculation, and our rules for which values count, were refined after results on those cases had been seen, though nothing was fitted to them."}, "values": {"host_band_gap_eV": 5.3, "stable_charges": [2, 1, 0, -1], "transition_levels": [{"charges": "+2/+1", "above_valence_band_eV": 2.88, "below_conduction_band_eV": 2.41}, {"charges": "+1/0", "above_valence_band_eV": 3.86, "below_conduction_band_eV": 1.43}, {"charges": "0/-1", "above_valence_band_eV": 5.14, "below_conduction_band_eV": 0.16}], "capture_of_a_carrier": {"charge_before": 1, "captures": "hole", "zero_phonon_line_eV": 2.88, "relaxation_energy_eV": 0.68, "mean_phonon_energy_meV": 92, "huang_rhys_factor": 7.4, "classical_barrier_to_nonradiative_capture_eV": 1.79, "emission_peak_if_radiative_eV": 2.2, "emission_width_at_300_K_eV": 0.6}}}, "DD-RSH-CAM": {"method": {"name": "DD-RSH-CAM supercell at one k-point, with the atoms relaxed from where r²SCAN left them after a search in PBEsol, and corrected for its size, with r²SCAN's changes of energy in a larger supercell of 280 atoms", "program": "Our DFT code, after the semilocal runs in VASP 6.6.1, with our own scripts for the search, the relaxations and the size correction", "known_error": "As it's run here, against 16 measured levels of s and p elements on a site (13 in Si or Ge), this method was 0.10 eV off on average, or 10% of the gap (42% at worst), and mostly too high, where guessing mid-gap is 31% off. That passed our mark. It gave no value for 2 more. The tests of the method as it's run here weren't blind: the calculation, and our rules for which values count, were refined after results on those cases had been seen, though nothing was fitted to them."}, "values": {"host_band_gap_eV": 5.56, "stable_charges": [2, 1, 0, -1], "transition_levels": [{"charges": "+2/+1", "above_valence_band_eV": 3.07, "below_conduction_band_eV": 2.48}, {"charges": "+1/0", "above_valence_band_eV": 4.04, "below_conduction_band_eV": 1.51}, {"charges": "0/-1", "above_valence_band_eV": 5.26, "below_conduction_band_eV": 0.3}], "capture_of_a_carrier": {"charge_before": 1, "captures": "hole", "zero_phonon_line_eV": 3.07, "relaxation_energy_eV": 0.66, "mean_phonon_energy_meV": 91, "huang_rhys_factor": 7.2, "classical_barrier_to_nonradiative_capture_eV": 2.21, "emission_peak_if_radiative_eV": 2.41, "emission_width_at_300_K_eV": 0.59}}}}, "agreement": "The functionals r²SCAN, HSE06 and DD-RSH-CAM agree that this defect can turn positive (a donor level) or negative (an acceptor level), and that it is stable at a charge of +2, +1, 0 and −1. A level counts here however deep it is, and needn't dope the crystal. Of the levels that can be compared, (0/−1) differs most: r²SCAN, HSE06 and DD-RSH-CAM put it 94%, 97% and 95% of the way up their gaps, and differ by 3% of the gap. These results aren't independent: the hybrids start from r²SCAN's structures and spins, or from each other's, and try no other charge, and r²SCAN takes HSE06's band edges.", "formation_energy_from_the_elements_in_mid_gap": {"about": "The guest comes from its element at 0 K, and any atom that it replaces returns to its own, so no compound limits their chemical potentials. The Fermi level is in the middle of HSE06's gap, and each method has its own lowest charge there. The elements have r²SCAN's structures and magnetic orders in each method, but for weak moments and moves worth under 0.05 eV, and any change that r²SCAN found in a larger supercell is added in each. Unless it's noted otherwise, the r²SCAN and rev-vdW-DF2 values are VASP's, shifted by our DFT code's difference from it on single points in r²SCAN. The HSE06 value comes from the same code and supercells as its levels, with no dispersion forces. The rev-vdW-DF2 value comes from single points in VASP on r²SCAN's structures and spins, at each charge within 0.5 eV of the lowest in r²SCAN. HSE06's and rev-vdW-DF2's formation energies haven't been checked against measurements. The charge in mid-gap is +2 in r²SCAN, +2 in HSE06, +1 in rev-vdW-DF2.", "r²SCAN": {"program": "VASP, shifted towards our DFT code", "charge": 2, "energy_eV": 13.22}, "HSE06": {"program": "our DFT code", "charge": 2, "energy_eV": 13.08, "by_charge_with_fermi_level_at_valence_band_top_eV": {"+2": 7.78, "+1": 10.66, "0": 14.53, "−1": 19.66}}, "rev-vdW-DF2": {"program": "VASP, shifted towards our DFT code", "charge": 1, "energy_eV": 13.44}, "agreement": {"on_the_sign": "they agree", "spread_eV": 0.36, "spread_as_percent_of_the_mean_size": 3}}, "explaining_quantities": {"about": "These are for the first supercell, and the charges that came out stable, except those whose energy is only an estimate. Each functional relaxes from the last one's structure, and stops once it's predicted to gain under 8 meV more (16 in r²SCAN, after its first step), so distances may be a few hundredths of an Å off its own minimum, or still the last one's. One k-point can split bonds that should be equal, by as much as 6% for a soft centre in a narrow gap, and so a splitting of that size doesn't show a real distortion. A guest's move off its site may be false too. Orbitals are Kohn–Sham ones at the supercell's one k-point, which misses the band edges, and count from that functional's own valence-band top with no correction for the cell's charge, so they aren't transition levels. The nearest atoms needn't all be bonded.", "host_band_edges_on_r²SCAN's_structure_with_the_mean_potentials_aligned": {"r²SCAN": {"valence_band_top_eV": 0.0, "conduction_band_bottom_eV": 4.33}, "HSE06": {"valence_band_top_eV": -0.6, "conduction_band_bottom_eV": 4.7}}, "host_static_permittivity_in_r²SCAN_principal_values": [5.8, 5.8, 5.8], "r²SCAN": {"moments_and_shares": "within VASP's atomic spheres", "nearest_atoms_of_the_replaced_atom_Å": {"C": [1.54, 1.54, 1.54, 1.54]}, "by_charge": {"+2": {"nearest_atoms_Å": {"C": [1.76, 1.76, 1.77, 1.77]}, "guest_off_its_site_Å": 0.01, "largest_move_of_a_host_atom_Å": 0.23, "the_cell's_moment_μB": 0, "highest_filled_orbital": {"eV": -0.46, "percent_on_the_guest": 0}, "lowest_empty_orbital": {"eV": 3.59, "percent_on_the_guest": 37}}, "+1": {"nearest_atoms_Å": {"C": [1.77, 1.8, 1.81, 1.81]}, "guest_off_its_site_Å": 0.12, "largest_move_of_a_host_atom_Å": 0.33, "the_cell's_moment_μB": 1, "moment_on_the_guest_μB": 0.2, "highest_filled_orbital": {"eV": 2.83, "percent_on_the_guest": 35}, "lowest_empty_orbital": {"eV": 3.87, "percent_on_the_guest": 31}}, "0": {"nearest_atoms_Å": {"C": [1.79, 1.82, 1.83, 1.84]}, "guest_off_its_site_Å": 0.2, "largest_move_of_a_host_atom_Å": 0.4, "the_cell's_moment_μB": 0, "highest_filled_orbital": {"eV": 3.37, "percent_on_the_guest": 32}, "lowest_empty_orbital": {"eV": 4.4, "percent_on_the_guest": 29}}, "-1": {"nearest_atoms_Å": {"C": [1.82, 1.82, 1.87, 1.87]}, "guest_off_its_site_Å": 0.27, "largest_move_of_a_host_atom_Å": 0.42, "the_cell's_moment_μB": 1, "moment_on_the_guest_μB": 0.2, "highest_filled_orbital": {"eV": 4.18, "percent_on_the_guest": 34}, "lowest_empty_orbital": {"eV": 4.7, "percent_on_the_guest": 21}}}}, "HSE06": {"moments_and_shares": "Hirshfeld's and Voronoi's, in our DFT code", "nearest_atoms_of_the_replaced_atom_Å": {"C": [1.54, 1.54, 1.54, 1.54]}, "by_charge": {"+2": {"nearest_atoms_Å": {"C": [1.77, 1.77, 1.77, 1.78]}, "guest_off_its_site_Å": 0.0, "largest_move_of_a_host_atom_Å": 0.24, "the_cell's_moment_μB": 0, "highest_filled_orbital": {"eV": -0.49, "percent_on_the_guest": 0}, "lowest_empty_orbital": {"eV": 4.51, "percent_on_the_guest": 22}}, "+1": {"nearest_atoms_Å": {"C": [1.78, 1.8, 1.81, 1.81]}, "guest_off_its_site_Å": 0.12, "largest_move_of_a_host_atom_Å": 0.33, "the_cell's_moment_μB": 1, "moment_on_the_guest_μB": 0.25, "highest_filled_orbital": {"eV": 3.06, "percent_on_the_guest": 24}, "lowest_empty_orbital": {"eV": 4.71, "percent_on_the_guest": 19}}, "0": {"nearest_atoms_Å": {"C": [1.81, 1.83, 1.83, 1.83]}, "guest_off_its_site_Å": 0.22, "largest_move_of_a_host_atom_Å": 0.41, "the_cell's_moment_μB": 0, "highest_filled_orbital": {"eV": 3.53, "percent_on_the_guest": 21}, "lowest_empty_orbital": {"eV": 5.34, "percent_on_the_guest": 18}}, "-1": {"nearest_atoms_Å": {"C": [1.83, 1.83, 1.88, 1.89]}, "guest_off_its_site_Å": 0.28, "largest_move_of_a_host_atom_Å": 0.43, "the_cell's_moment_μB": 1, "moment_on_the_guest_μB": 0.25, "highest_filled_orbital": {"eV": 4.65, "percent_on_the_guest": 23}, "lowest_empty_orbital": {"eV": 5.68, "percent_on_the_guest": 12}}}}, "DD-RSH-CAM": {"moments_and_shares": "Hirshfeld's and Voronoi's, in our DFT code", "nearest_atoms_of_the_replaced_atom_Å": {"C": [1.54, 1.54, 1.54, 1.54]}, "by_charge": {"+2": {"nearest_atoms_Å": {"C": [1.77, 1.77, 1.78, 1.78]}, "guest_off_its_site_Å": 0.01, "largest_move_of_a_host_atom_Å": 0.24, "the_cell's_moment_μB": 0, "highest_filled_orbital": {"eV": -0.51, "percent_on_the_guest": 0}, "lowest_empty_orbital": {"eV": 4.84, "percent_on_the_guest": 21}}, "+1": {"nearest_atoms_Å": {"C": [1.78, 1.8, 1.81, 1.82]}, "guest_off_its_site_Å": 0.12, "largest_move_of_a_host_atom_Å": 0.33, "the_cell's_moment_μB": 1, "moment_on_the_guest_μB": 0.26, "highest_filled_orbital": {"eV": 3.08, "percent_on_the_guest": 24}, "lowest_empty_orbital": {"eV": 5.06, "percent_on_the_guest": 19}}, "0": {"nearest_atoms_Å": {"C": [1.81, 1.82, 1.83, 1.83]}, "guest_off_its_site_Å": 0.22, "largest_move_of_a_host_atom_Å": 0.41, "the_cell's_moment_μB": 0, "highest_filled_orbital": {"eV": 3.52, "percent_on_the_guest": 21}, "lowest_empty_orbital": {"eV": 5.64, "percent_on_the_guest": 17}}, "-1": {"nearest_atoms_Å": {"C": [1.82, 1.82, 1.88, 1.88]}, "guest_off_its_site_Å": 0.28, "largest_move_of_a_host_atom_Å": 0.42, "the_cell's_moment_μB": 1, "moment_on_the_guest_μB": 0.24, "highest_filled_orbital": {"eV": 4.6, "percent_on_the_guest": 22}, "lowest_empty_orbital": {"eV": 5.97, "percent_on_the_guest": 11}}}}}, "structure": {"host": {"relaxed_in": "r²SCAN", "relaxed_by": "our DFT code", "origin_choice": 2, "cell": {"a": 3.56}, "sites": [["C", "8a", 0.125, 0.125, 0.125]], "starting_structure": "a measured one from the Crystallography Open Database"}, "defect_in_r²SCAN": {"supercell_vectors_Å": [[7.119, -7.119, 0.0], [7.119, 0.0, 7.119], [0.0, -7.119, 7.119]], "the_16_nearest_atoms_from_the_guest_by_charge_Å": {"+2": [["C", -1.02, 1.01, 1.02], ["C", -1.02, -1.02, -1.02], ["C", 1.02, 1.02, -1.02], ["C", 1.02, -1.02, 1.02], ["C", 1.82, 1.82, 0.0], ["C", 0.0, 1.82, -1.82], ["C", 1.82, 0.0, -1.82], ["C", 1.82, -0.01, 1.82], ["C", 1.82, -1.82, 0.01], ["C", -0.01, -1.82, -1.82], ["C", -1.82, 1.82, 0.0], ["C", -0.01, 1.82, 1.82], ["C", 0.0, -1.82, 1.82], ["C", -1.82, 0.0, -1.82], ["C", -1.83, -1.82, 0.0], ["C", -1.83, 0.0, 1.82]], "+1": [["C", 1.12, -0.97, 0.97], ["C", -0.91, -1.04, -1.15], ["C", 1.07, 1.03, -1.03], ["C", -0.92, 1.16, 1.04], ["C", -1.71, -1.78, -0.08], ["C", -1.71, 0.08, 1.78], ["C", 0.11, -1.77, 1.77], ["C", -1.71, 0.02, -1.88], ["C", -1.71, 1.88, -0.02], ["C", 1.91, -1.77, -0.04], ["C", 1.91, 0.04, 1.77], ["C", 0.1, -1.8, -1.9], ["C", 0.1, 1.9, 1.8], ["C", 0.1, 1.85, -1.85], ["C", 1.9, 0.05, -1.85], ["C", 1.9, 1.85, -0.04]], "0": [["C", 1.18, -0.95, 0.95], ["C", 1.14, 1.01, -1.01], ["C", -0.81, -1.11, -1.21], ["C", -0.82, 1.21, 1.11], ["C", -1.61, -1.8, -0.1], ["C", -1.61, 0.1, 1.8], ["C", -1.61, -0.02, -1.88], ["C", -1.61, 1.89, 0.02], ["C", 0.19, -1.77, 1.77], ["C", 0.18, 1.84, -1.84], ["C", 0.19, -1.83, -1.91], ["C", 0.19, 1.91, 1.83], ["C", 1.99, -1.77, -0.03], ["C", 1.99, 0.03, 1.77], ["C", 1.97, 0.04, -1.83], ["C", 1.97, 1.83, -0.03]], "-1": [["C", -0.77, 1.17, 1.16], ["C", -0.77, -1.16, -1.17], ["C", 1.26, 0.98, -0.97], ["C", 1.27, -0.98, 0.97], ["C", -1.54, 0.07, 1.84], ["C", -1.54, -1.84, -0.07], ["C", -1.55, 1.85, 0.06], ["C", -1.54, -0.06, -1.85], ["C", 0.27, -1.79, 1.78], ["C", 0.27, 1.79, -1.79], ["C", 0.25, 1.87, 1.86], ["C", 0.25, -1.86, -1.87], ["C", -2.37, -0.87, 0.86], ["C", -2.37, 0.87, -0.88], ["C", 2.06, -0.01, 1.79], ["C", 2.06, 0.01, -1.8]]}}}, "notes": {"on all the methods": ["Charges from +2 to −2 were calculated, in a supercell of 128 atoms whose images lie 10.1 Å apart. There, at one mean-value k-point, away from Γ, VASP relaxed 41 defect structures with PBEsol, and then, with r²SCAN, the best at each charge that the defect held. A relaxation stops, often at its first step in the second functional, once it is predicted to gain under 4 meV more in the first or 8 meV in the second (16 after its first step), and that gain is counted. One that runs out of steps may have up to 50 meV left. The size correction (after Kumagai and Oba) uses a static permittivity of 5.8. Of the structures in PBEsol, 24 began from random distortions, at charges of +2, +1, 0 and −1. Where PBEsol left other forms near the best there, the lowest few were relaxed in r²SCAN too. That stage found no clearly lower state that is counted.", "Only the nearest neighbours are listed, so longer bonds may be left out.", "Every value leaves out spin–orbit coupling, which in r²SCAN hardly changes the host's gap.", "The host was relaxed with its symmetry kept. On a coarser k-mesh that both codes took, VASP's gap with the supercell's PAW files differs from our DFT code's in HSE06 by −0.018 eV (−0.3%), and in DD-RSH-CAM by −0.009 eV (−0.2%).", "DD-RSH-CAM's share of exact exchange comes from the electronic permittivity in r²SCAN, and wasn't made self-consistent. Fitted to the screening in the random-phase approximation on r²SCAN's bands, its inverse range is 1.68 Å⁻¹.", "The search can still miss a lower structure. In 91 settled defects of a random sample, twelve further random starting structures at each charge that they held lowered the least energy at some Fermi level by over 0.1 eV in 11, in r²SCAN's first supercell. The median of those falls was 0.4 eV (17% of the gap), and the largest 1.9 eV. Counting unstable charges too, 27 of 424 states fell by over 0.1 eV. This record's values include no such further random structures.", "To scale any error here, 0.1 eV is 1.9% of this crystal's gap in HSE06. The tests and other runs of ours that the methods' notes cite mostly used earlier builds of the programs."], "on r²SCAN": ["Aligned by the mean electrostatic potential, HSE06's valence-band top lies 0.60 eV below r²SCAN's, and its conduction-band bottom 0.38 eV above r²SCAN's, whose gap is 4.33 eV with the supercell's settings. Unless it is said below, a deep level stays put while those edges move, so its depth changes by that edge's shift.", "With r²SCAN, VASP also relaxed the states that are stable or nearly so in a larger supercell, of 280 atoms whose images lie 12.8 Å apart, and corrected them likewise. That changed their energies by −0.13 eV at +2, −0.12 eV at +1, −0.05 eV at 0 and −0.23 eV at −1. The results include those changes, while the structures and the relaxation that follows a capture are the first cell's. Any other charge takes the change of the nearest one that was repeated. Counting from the valence-band top, the first cell alone gave (+2/+1) at 2.84 eV; (+1/0) at 3.85 eV; (0/−1) at 5.17 eV. A still larger cell might move (0/−1) and the formation energy by up to as much again, either way.", "At a charge of +2, it has 4 C at 1.76 Å, where C had 4 C at 1.54 Å. At a charge of +1, with one unpaired electron and 75% of the atoms' spin on one Se and two C, it has 4 C at 1.77 to 1.81 Å, where C had 4 C at 1.54 Å. At a charge of 0, it has 4 C at 1.79 to 1.84 Å, where C had 4 C at 1.54 Å. At a charge of −1, with one unpaired electron and 47% of the atoms' spin on one Se and one C, it has 4 C at 1.82 to 1.87 Å, where C had 4 C at 1.54 Å, and lies 0.3 Å off the site.", "At a charge of +1 the defect can capture a hole from the valence-band top, which frees 2.85 eV. The atoms then move, by 1.3 amu^½ Å in mass-weighted distance, and give 0.65 eV to phonons, so the emission peaks at 2.21 eV. By the forces that set off that motion, the phonons' mean energy is 93 meV, and so the Huang–Rhys factor is 6.9. That makes the band 0.58 eV wide at half its height in the cold, and 0.59 eV at 300 K. The two states' parabolas cross 1.9 eV up, which is the classical barrier to capture without light. Any error in HSE06's gap passes into these energies. Stiff modes rule the phonons' mean energy, so the Huang–Rhys factor is a lower bound. In our tests of an earlier version of this method in GaN, emission peaks were 0.15 to 0.9 eV too low, or 4 to 26% of its gap.", "The supercell's shape and volume were held, and the strain around this Se reaches its images, so the formation energies may be too high or too low.", "At a charge of −2, where it isn't stable, the last carriers may be the band's own, which only so small a cell holds near the defect. The size correction reaches 1.9 eV in the first supercell, so the energy at a charge of +2 is less sure. The level (0/−1) lies inside r²SCAN's own conduction band, and would leave the gap if it moved with that edge to HSE06's. HSE06 often makes so wide a gap too narrow, by a few tenths of an eV or, in the widest, by over 2 eV, so levels may lie further from one edge or both than is given, and one just inside the true gap may be missed. The edges' error also passes into the formation energies of charged states, and of those with a shallow or localised carrier.", "The chemical potentials rest on energies at 0 K in r²SCAN, by our DFT code, of the elements, the host and any competing phases, each relaxed within its symmetry and searched for lower magnetic states in small cells. Those phases were picked from lists of known and predicted crystals by earlier calculations and learned potentials' estimates, so one may have been missed. Unmeasured cells that seem to be only the host with a little of the guest weren't counted.", "Carbon's chemical potential is diamond's own, counted from graphite."], "on HSE06": ["Our DFT code then relaxed the perfect cell and six of the defect's structures in HSE06, on the same lattice. The perfect cell's atoms hardly moved. The valence-band top is the perfect cell's highest level, moved by HSE06's step from its k-point to the true top, and the gap of 5.3 eV is HSE06's by our DFT code.", "At each structure's end our DFT code searched for a lower electronic state, with the net spin free. The atoms were held in that search, so it can miss a state that is lower only once they have moved. For the states that count it found none more than 0.03 eV lower.", "With r²SCAN, VASP also relaxed the states that are stable or nearly so in a larger supercell, of 280 atoms whose images lie 12.8 Å apart, and corrected them likewise. That changed their energies by −0.13 eV at +2, −0.12 eV at +1, −0.05 eV at 0 and −0.23 eV at −1. HSE06 wasn't run in that cell, and its energies at those charges are given the same changes. A still larger cell might move a level by up to as much again, either way. Any other charge takes the change of the nearest one that was repeated.", "As the Fermi level rises through the gap, the defect's charge goes from +2 to +1, then 0, then −1. (+2/+1) lies 2.88 eV above the valence-band top and 2.41 eV below the conduction-band bottom. (+1/0) lies 3.86 eV above the valence-band top and 1.43 eV below the conduction-band bottom. (0/−1) lies 5.14 eV above the valence-band top and 0.16 eV below the conduction-band bottom.", "Counting from the valence-band top, the study from r²SCAN's energies, in the same gap, has (+2/+1) at 2.85 eV; (+1/0) at 3.92 eV; (0/−1) at 4.99 eV.", "At a charge of +2, it has 4 C at 1.77 Å, where C had 4 C at 1.54 Å. At a charge of +1, with one unpaired electron and 58% of the atoms' spin on one Se and two C, it has 4 C at 1.78 to 1.81 Å, where C had 4 C at 1.54 Å. At a charge of 0, it has 4 C at 1.83 Å, where C had 4 C at 1.54 Å. At a charge of −1, with one unpaired electron, it has 4 C at 1.83 to 1.89 Å, where C had 4 C at 1.54 Å, and lies 0.3 Å off the site.", "The defect's own relaxation in HSE06 gained 0.01 eV at +2, 0.01 eV at +1, 0.02 eV at 0, 0.02 eV at −1 and 0.02 eV at −2.", "At a charge of +1 the defect can capture a hole from the valence-band top, which frees 2.88 eV. The atoms then move, by 1.4 amu^½ Å in mass-weighted distance, and give 0.68 eV to phonons, so the emission peaks at 2.20 eV. By the forces that set off that motion, the phonons' mean energy is 92 meV, and so the Huang–Rhys factor is 7.4. That makes the band 0.59 eV wide at half its height in the cold, and 0.60 eV at 300 K. The two states' parabolas cross 1.8 eV up, which is the classical barrier to capture without light. Any error in HSE06's gap passes into these energies. Stiff modes rule the phonons' mean energy, so the Huang–Rhys factor is a lower bound. This hybrid's light, as it's calculated here, wasn't checked against measurement.", "HSE06 often makes so wide a gap too narrow, by a few tenths of an eV or, in the widest, by over 2 eV, so levels may lie further from one edge or both than is given, and one just inside the true gap may be missed."], "on DD-RSH-CAM": ["Our DFT code then relaxed the perfect cell and six of the defect's structures in DD-RSH-CAM, on the same lattice. The perfect cell's atoms hardly moved. The valence-band top is the perfect cell's highest level, moved by DD-RSH-CAM's step from its k-point to the true top, and the gap of 5.6 eV is DD-RSH-CAM's by our DFT code. DD-RSH-CAM's share of exact exchange falls from 100% at short range to 17% at long range, which is the inverse of the crystal's electronic permittivity, and is half way between at 0.3 Å.", "At each structure's end our DFT code searched for a lower electronic state, with the net spin free. The atoms were held in that search, so it can miss a state that is lower only once they have moved. For the states that count it found none more than 0.03 eV lower.", "With r²SCAN, VASP also relaxed the states that are stable or nearly so in a larger supercell, of 280 atoms whose images lie 12.8 Å apart, and corrected them likewise. That changed their energies by −0.13 eV at +2, −0.12 eV at +1, −0.05 eV at 0 and −0.23 eV at −1. DD-RSH-CAM wasn't run in that cell, and its energies at those charges are given the same changes. A still larger cell might move a level by up to as much again, either way. Any other charge takes the change of the nearest one that was repeated.", "As the Fermi level rises through the gap, the defect's charge goes from +2 to +1, then 0, then −1. (+2/+1) lies 3.07 eV above the valence-band top and 2.48 eV below the conduction-band bottom. (+1/0) lies 4.04 eV above the valence-band top and 1.51 eV below the conduction-band bottom. (0/−1) lies 5.26 eV above the valence-band top and 0.30 eV below the conduction-band bottom.", "Counting from the valence-band top, the study from r²SCAN's energies, in HSE06's gap of 5.3 eV, has (+2/+1) at 2.85 eV; (+1/0) at 3.92 eV; (0/−1) at 4.99 eV. That puts (+2/+1) 2.45 eV, (+1/0) 1.38 eV and (0/−1) 0.31 eV below HSE06's conduction-band bottom.", "At a charge of +2, it has 4 C at 1.77 Å, where C had 4 C at 1.54 Å. At a charge of +1, with one unpaired electron and 56% of the atoms' spin on one Se and two C, it has 4 C at 1.78 to 1.82 Å, where C had 4 C at 1.54 Å. At a charge of 0, it has 4 C at 1.82 Å, where C had 4 C at 1.54 Å. At a charge of −1, with one unpaired electron, it has 4 C at 1.82 to 1.88 Å, where C had 4 C at 1.54 Å, and lies 0.3 Å off the site.", "The defect's own relaxation in DD-RSH-CAM gained 0.01 eV at +2, 0.01 eV at +1, 0.02 eV at 0, 0.01 eV at −1 and 0.01 eV at −2.", "At a charge of +1 the defect can capture a hole from the valence-band top, which frees 3.07 eV. The atoms then move, by 1.4 amu^½ Å in mass-weighted distance, and give 0.66 eV to phonons, so the emission peaks at 2.41 eV. By the forces that set off that motion, the phonons' mean energy is 91 meV, and so the Huang–Rhys factor is 7.2. That makes the band 0.58 eV wide at half its height in the cold, and 0.59 eV at 300 K. The two states' parabolas cross 2.2 eV up, which is the classical barrier to capture without light. Any error in DD-RSH-CAM's gap passes into these energies. Stiff modes rule the phonons' mean energy, so the Huang–Rhys factor is a lower bound. This hybrid's light, as it's calculated here, wasn't checked against measurement."]}, "run_times": ["HSE06 single point, with a search for lower states, in our DFT code, 2 runs (128 atoms): 159 to 224 s each on 8 vCPUs (AMD EPYC, Intel Xeon).", "HSE06 relaxation, with a search for lower states, in our DFT code (128 atoms): 114 s on 8 vCPUs (AMD EPYC).", "HSE06 band edges of the host in our DFT code (2 atoms): 4 s on 16 vCPUs (AMD EPYC).", "HSE06 relaxation, with a search for lower states, in our DFT code, 6 runs (128 atoms): 12 to 31 s each on one H200.", "DD-RSH-CAM single point, with a search for lower states, in our DFT code, 2 runs (128 atoms): 192 to 202 s each on 8 vCPUs (AMD EPYC, Intel Xeon).", "DD-RSH-CAM relaxation, with a search for lower states, in our DFT code (128 atoms): 118 s on 8 vCPUs (AMD EPYC).", "DD-RSH-CAM band edges of the host in our DFT code (2 atoms): 6 s on 16 vCPUs (AMD EPYC).", "DD-RSH-CAM relaxation, with a search for lower states, in our DFT code, 6 runs (128 atoms): 17 to 38 s each on one H200.", "HSE06 single point of a reference in our DFT code, 2 runs (3 to 4 atoms): 16 to 19 s each on 8 vCPUs (AMD EPYC).", "r²SCAN single point, with a search for lower states, in our DFT code, 5 runs (128 atoms): 32 to 66 s each on 8 vCPUs (AMD EPYC, Intel Xeon).", "r²SCAN single point of a reference in our DFT code, 2 runs (3 to 4 atoms): 3 to 5 s each on 8 vCPUs (AMD EPYC).", "G₀W₀ of the host in our DFT code (2 atoms): 6 s on 16 vCPUs (AMD EPYC).", "G₀W₀ of a doped supercell in our DFT code, 2 runs (128 atoms): 109 to 145 s each on 16 vCPUs (AMD EPYC, Intel Xeon)."]}